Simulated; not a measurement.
{"formula": "Ti2NbSn", "space_group": "Ama2", "property": "a calculation that gave no result", "of": {"calculation": "magnetocrystalline anisotropy", "settings": {"functional": "r2SCAN", "self-consistent": false}}, "method": {"name": "magnetocrystalline anisotropy, for the crystal as relaxed in r²SCAN", "program": "dft"}, "notes": ["The remaining notes are on the crystal's structure and ground state.", "r²SCAN can give a metal moments that are too large, or that the real one lacks, and can choose the wrong order."], "caution": "The crystal's structure or ground state is in some doubt; see the notes after the results.", "structure": {"cell": {"a": 5.311, "b": 7.416, "c": 7.416}, "sites": [["Ti", "4a", 0, 0, 0], ["Ti", "4b", 0.25, 0.1293, 0.3862], ["Nb", "4b", 0.25, 0.3789, 0.1359], ["Sn", "4b", 0.25, 0.255, 0.7579]], "relaxed_in": "r²SCAN", "starting_structure": "a calculated one from the Open Quantum Materials Database"}, "ground_state": {"method": "r²SCAN", "program": "dft", "energy_above_hull_meV_per_atom": 56, "magnetic_order": "ferromagnetic"}, "notes_on_the_results": {"notes": ["The anisotropy is not settled, since the spins' response to spin–orbit coupling could not be solved.", "The remaining notes are on the crystal's structure and ground state.", "The crystal lies 56 meV per atom above another structure of this formula, one from OQMD in space group Cmcm."]}, "run_times": {"this_calculation": ["r²SCAN single point with force-theorem magnetic anisotropy, stopped by an error (8 atoms, 250 k-points, spin-polarised): 90 s on 16 vCPUs (Intel Xeon)."]}}